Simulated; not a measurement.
{"formula": "Mg14CuSb", "space_group": "P-6m2", "property": "optical response and colour of a metal", "method": {"name": "r²SCAN", "program": "dft", "known_error": "In our tests on 21 metals, its reflectance near 633 nm missed the measured one by 4 percentage points in the median, but by 19 to 28 in copper, TiN and AuAl₂, and in an earlier test by 38 in VN."}, "notes": ["The spectrum is that of independent particles, without local fields or spin–orbit coupling. The free electrons' damping isn't calculated, but taken as 0.1 eV. The transitions between bands are smeared by 0.1 eV, and their lifetimes, which would smooth peaks and dips, are left out.", "A reflectance is a flat surface's at normal incidence, and the colour is that of its mirror reflection in daylight. They and ε are means over polarisations. The film is free-standing and has that mean ε, and the sunlight is AM1.5G. The sphere is far smaller than the wavelength, and a value for a range is a mean over photon energy.", "The lowest plasmon is taken as the first energy at which ε₁ rises through zero with an ε₂ under 2, or under 5 if that zero is sharp. The strongest peak of energy loss can lie far higher. Over 8 eV ε₁ often grazes zero, so the plasmon can be many eV wide, and another zero could have counted. Its energy hasn't been tested against measurement."], "caution": "The crystal's structure or ground state is in some doubt; see the notes after the results.", "structure": {"cell": {"a": 6.266, "c": 10.147}, "sites": [["Mg", "2g", 0, 0, 0.2515], ["Mg", "3j", 0.8352, 0.1648, 0], ["Mg", "3k", 0.8329, 0.1671, 0.5], ["Mg", "6n", 0.4979, 0.5021, 0.2391], ["Cu", "1c", "1/3", "2/3", 0], ["Sb", "1d", "1/3", "2/3", 0.5]], "relaxed_in": "r²SCAN", "starting_structure": "a calculated one from the Alexandria database"}, "values": {"unscreened_plasma_energy_of_free_electrons_eV": 4.51, "least_unscreened_plasma_energy_over_polarisations_eV": 4.16, "polarisation_of_plasmon_and_onset": "along c", "lowest_plasmon_eV": 11.62, "interband_onset_eV": null, "reflectance_percent": {"450 nm": 84, "550 nm": 84, "633 nm": 84, "650 nm": 83}, "permittivity_at_633_nm": {"ε1": -31, "ε2": 19}, "interband_ε2": {"0.5 eV": 139, "0.75 eV": 113, "1 eV": 81, "1.25 eV": 55, "1.5 eV": 36, "2 eV": 17, "3 eV": 5.4, "5 eV": 1.2}, "plasmonic_quality_−ε1/ε2_at_633_nm": 1.6, "colour_CIELAB": {"L*": 94, "a*": 0, "b*": 0, "C*": 0}, "sunlight_absorbed_by_an_opaque_piece_percent": 17, "daylight_through_a_10_nm_film_percent": 19, "width_of_hyperbolic_range_eV": 0.0, "absorption_of_a_small_sphere_in_water_um2_per_um3": {"400 to 700 nm": 7.4, "700 to 1350 nm": 1.8}, "mean_interband_ε2_from_800_to_2500_nm": 81}, "ground_state": {"method": "r²SCAN", "program": "dft", "energy_above_hull_meV_per_atom": 91, "magnetic_order": "none"}, "notes_on_the_results": {"notes": ["The free electrons' plasma energy is 4.51 eV (4.2 across c and 5.1 along c). The plasmon is given for light polarised along c, where the crystal conducts best. With the transitions between bands, the lowest plasmon lies at 11.62 eV, where that polarisation's ε₁ rises through zero and ε₂, with the free electrons' part, is 0.14.", "For light polarised along c, the ε₂ of the transitions between bands is already over 1 at 0.3 eV, the lowest energy that is looked at, so no onset is given. A clear window, in which it stays under 1 just above the plasmon, is looked for only where the plasmon lies under 5 eV.", "At 633 nm, depending on the polarisation, it reflects 83% across c and 86% along c, a contrast of 3 points.", "The absorption of a small sphere of it in water has no strong, clear peak between 0.5 and 5 eV, but rises to 254 μm² per μm³ by 5 eV. The sphere's plasmon needs ε₁ near −3.5 and a small ε₂.", "The remaining notes are on the crystal's structure and ground state.", "Learned potentials relaxed some other structures of this formula and put them higher, and DFT didn't calculate them, so one may still be lower."]}, "run_times": {"this_property": ["r²SCAN single point with independent-particle optics (16 atoms, 245 k-points, 191 bands, k·p interpolation between the k-points): 3.5 min on 4 vCPUs (Intel Xeon)."]}}